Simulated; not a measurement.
{"formula": "SnO2", "space_group": "P4_2/mnm", "property": "point defect", "of": {"defect": "Sn vacancy"}, "method": {"name": "r²SCAN supercell at one k-point, searched from several starting structures in PBEsol, corrected for its size, and set against HSE06's band edges", "program": "VASP 6.6.1, with our DFT code for the band edges and the permittivity, our DFT code for the search for higher spins, and pydefect 0.10.1 for the correction", "known_error": "This sort of defect wasn't checked systematically, but donors' levels deeper than 0.1 eV were 0.4 eV from measured ones on average, and anion vacancies' 0.6 eV, and localised holes were up to 0.8 eV too deep; formation energies were 0.5 eV off for Schottky and Frenkel pairs, nearly all in halides, and a like calculation of neutral oxygen vacancies was 0.8 eV off."}, "notes": ["Charges from +4 to −4 were calculated, in a supercell of 72 atoms whose images lie 9.5 Å apart. There, at one mean-value k-point, away from Γ, VASP relaxed 54 defect structures with PBEsol, and then, with r²SCAN, the best at each charge that the defect held. A relaxation stops, often at its first step in the second functional, once it is predicted to gain under 4 meV more in the first or 8 meV in the second, and that gain is counted. One that runs out of steps may have up to 50 meV left. The size correction (after Kumagai and Oba) uses a static permittivity of 9.6 to 11.9 by axis.", "O₂ is taken as no richer than at 1000 K and 1 bar, and all else is at 0 K.", "The remaining notes are on the crystal's structure and ground state.", "The gap of an oxide of Zn, Cd, In or tetravalent Sn in r²SCAN is often half the real one."], "caution": "Some of these results are doubtful; see the notes after them.", "values": {"host_band_gap_eV": 2.84, "stable_charges": null, "transition_levels": [{"charges": "+4/+3", "above_valence_band_eV": 0.4, "below_conduction_band_eV": 2.44}, {"charges": "+3/+2", "above_valence_band_eV": null, "below_conduction_band_eV": null}, {"charges": "+2/+1", "above_valence_band_eV": null, "below_conduction_band_eV": null}, {"charges": "+1/0", "above_valence_band_eV": null, "below_conduction_band_eV": null}, {"charges": "0/-3", "above_valence_band_eV": null, "below_conduction_band_eV": null}, {"charges": "-3/-4", "above_valence_band_eV": 2.66, "below_conduction_band_eV": 0.18, "kind": "hole localised at the defect"}], "formation_energy_with_fermi_level_at_valence_band_top_eV": {"+4": 5.74, "+3": 6.14, "+2": null, "+1": null, "0": 9.03, "-1": 11.41, "-3": 15.1, "-4": 17.76}, "formation_energy_with_fermi_level_in_mid_gap_eV": null, "growth_for_these_energies": {"favours_the_defect": "most", "chemical_potentials_from_elements_at_0_K_eV": {"Sn": -3.41}, "in_equilibrium_with": ["O₂ gas at 1000 K and 1 bar"]}, "opposite_growth": {"chemical_potentials_from_elements_at_0_K_eV": {"Sn": 0.0}, "in_equilibrium_with": ["elemental Sn"], "adds_to_formation_energy_eV": 3.41}, "unpaired_electrons": {"+4": 2, "+3": 1, "+2": null, "+1": 1, "0": 0, "-3": 1, "-4": 0}}, "structure": {"cell": {"a": 4.76, "c": 3.201}, "sites": [["Sn", "2a", 0, 0, 0], ["O", "4f", 0.3059, 0.3059, 0]], "relaxed_in": "r²SCAN", "starting_structure": "a calculated one from the Materials Project"}, "ground_state": {"method": "r²SCAN", "program": "our DFT code", "energy_above_hull_meV_per_atom": 0, "magnetic_order": "none"}, "notes_on_the_results": {"notes": ["Aligned by the mean electrostatic potential, HSE06's valence-band top lies 0.90 eV below r²SCAN's, and its conduction-band bottom 0.15 eV above r²SCAN's, whose gap is 1.80 eV with the supercell's settings. These values leave out spin–orbit coupling, which hardly changes the ground state's gap. Unless it is said below, a deep level stays put while those edges move, so its depth changes by that edge's shift.", "The level (0/−3) isn't settled, since if the localised hole comes out too deep, it comes out too near the valence band. The crossing (0/−4) doesn't depend on that, and lies 2.18 eV above the valence-band top. At the level (−3/−4) the hole is localised on a single O (one with 2 Sn neighbours). Its energy is taken from the orbital that it empties, in the distorted cell with that orbital filled, since r²SCAN would spread it out, and moves with the valence-band top from r²SCAN to HSE06.", "At a charge of −4, its 6 nearest O (at first 2.06 Å away) move about 0.15 Å outwards. At a charge of 0, one O atom nearby moves 2.0 Å, into the empty site, and then has 2 O at 1.44 to 1.51 Å. At a charge of +1, with one unpaired electron and 70% of the atoms' spin on three O, one O atom nearby moves 2.1 Å, into the empty site, and then has 2 O at 1.43 to 1.46 Å. At a charge of +3, with one unpaired electron and 85% of the atoms' spin on two O, one O atom nearby moves 1.7 Å towards the site, and then has 2 O at 1.41 to 1.49 Å, while one other O atom moves 1.3 Å, and 5 atoms have between them formed 3 O–O bonds of 1.34 to 1.49 Å. At a charge of +4, with two unpaired electrons and 69% of the atoms' spin on three O, one O atom nearby moves 2.1 Å, into the empty site, and then has 2 O at 1.43 Å, while one other O atom moves 1.3 Å, and 5 atoms have between them formed 3 O–O bonds of 1.34 to 1.43 Å. At a charge of −3 the defect has the localised hole. 81% of its orbital is on one O, with 8% on another O nearby. The first O's 2 bonds to Sn, of 1.94 to 1.96 Å, lengthen by 0.10 Å. The O moves 0.24 Å relative to those neighbours.", "Where a closed shell's last filled and first empty orbitals lay close in energy and were at least partly localised, our DFT code relaxed it in r²SCAN both without spin and as a triplet. For the charge of +4, where they lay 0.14 eV apart, the triplet was then relaxed in VASP too, and there it lies 0.64 eV lower than the closed shell, and so takes its place. For the charge of +2, where they lay 0.34 eV apart, the triplet was then relaxed in VASP too, and there it lies 0.09 eV lower than the closed shell, and so takes its place. So the spin at +2 is unsure in r²SCAN. No state with opposed spins and no net moment was sought.", "The following capture's numbers are only for information, and aren't settled, since the energy of one of its two charges isn't. At a charge of +1 the defect can capture an electron from the conduction-band bottom, which frees 1.49 eV. The atoms then move, by 1.2 amu^½ Å in mass-weighted distance, and give 0.55 eV to phonons, so the emission peaks at 0.95 eV. Of that relaxation, 0.28 eV is the correction for the cell's size, mostly for the ions' polarisation beyond it. The motion and its forces are only those within the cell. By the forces that set off that motion, the phonons' mean energy is 64 meV, and so the Huang–Rhys factor is 8.6. That makes the band 0.44 eV wide at half its height in the cold, and 0.48 eV at 300 K. The two states' parabolas cross 0.41 eV up, which is the classical barrier to capture without light. Any error in HSE06's gap passes into these energies. Stiff modes rule the phonons' mean energy, so the Huang–Rhys factor is a lower bound. In our tests in GaN, this method's emission peaks were 0.15 to 0.9 eV too low.", "At a charge of −1 at least one starting structure didn't settle, or rearranged the whole cell, and is left out. At a charge of −2 or above, the vacancy's holes can bond the anions around it in many ways. So further starting structures brought those anions together, or moved one towards the empty site. The most promising new structures, if any, were also relaxed in r²SCAN, and count where it finds them clearly lower. A still lower one isn't ruled out.", "This method gives each carrier all of its band edge's move from r²SCAN to HSE06, or none of it, though a carrier may really take a part. Carriers that several atoms near the defect share are given none, which may leave the calculated state too low at a charge of +4, +2, +1 and −2. So the energy at a charge of +1 or −2 turns on that, and isn't settled. That leaves the list of stable charges and the levels (+3/+1) and (+1/0) unsettled.", "The state at a charge of +2 came out unstable beside a stable one with an odd electron, from whose structure it wasn't started. So a lower form or spin of it may have been missed, and its energy and levels aren't settled. That charge may be the lowest in mid-gap, so the energy there isn't settled. By this method a hole also traps itself in the perfect crystal, by 0.19 eV, so no more than the rest of its depth binds it to the defect.", "These numbers aren't settled, and are only for information. The charges that came out stable are +4, +3, +1, 0, −3 and −4. With the Fermi level at the valence-band top, the formation energy came out at 7.17 eV at a charge of +2, 7.68 eV at +1 and 13.16 eV at −2. Counted from the valence-band top, the runs put the level (+3/+1) at 0.77 eV, the level (+1/0) at 1.35 eV and the level (0/−3) at 2.02 eV. In mid-gap the formation energy came out at 9.03 eV.", "The size correction reaches 4.2 eV, so the energy at a charge of −4 is less sure. The level (+4/+3) lies inside r²SCAN's own valence band, and would leave the gap if it moved with that edge to HSE06's. Its structure at a charge of +2 isn't described here, and may differ by bonds that are broken or made. Each charge's spin was chosen at a k-point that splits degenerate levels, and in PBEsol unless another came close there or a triplet was run as above, so a higher one may be the true one. Only the nearest neighbours are listed, so longer bonds may be left out. HSE06 often makes so wide a gap too narrow, by a few tenths of an eV or, in the widest, by over 2 eV, so levels may lie further from one edge or both than is given, and one just inside the true gap may be missed. The edges' error also passes into the formation energies of charged states, and of those with a shallow or localised carrier.", "The remaining notes are on the crystal's structure and ground state.", "The crystal's relaxation began in space group Pnnm with 6 atoms in the primitive cell, and ended within 0.03 Å of the higher symmetry of space group P4_2/mnm."]}, "run_times": {"this_property": ["Our DFT code, r²SCAN single point (6 atoms, 175 k-points): 5 s on 4 vCPUs (AMD EPYC).", "Our DFT code, HSE06 single point (6 atoms, 175 k-points): 10 s on 16 vCPUs (AMD EPYC).", "Our DFT code, r²SCAN single point with band energies (6 atoms, 250 k-points, bands at 4 k-points): 5 s on 4 vCPUs (AMD EPYC).", "Our DFT code, r²SCAN DFPT Γ-point phonons, permittivity and Born charges with their ground state (6 atoms, 192 k-points, further k-points of its own for the field's response): 42 s on 4 vCPUs (AMD EPYC).", "pydefect, finite-size charge corrections, 63 runs: 2 to 5 s each on 4 vCPUs, summing to 2.6 min.", "Our DFT code, r²SCAN relaxation of a supercell's atoms, to compare its spins, 4 runs (71 atoms, 1 k-point): from 3.4 min (5 steps) to 10 min (spin-polarised, 5 steps) on 4 vCPUs (Intel Xeon), summing to 27 min.", "Its runs, timed or not, include those on the perfect crystal, and any on an element, but not those behind its hull of competing phases."]}}